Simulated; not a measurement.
{"film": "amorphous InGaZnO₄", "defect": "one F in place of an O", "method": "Plane-wave PAW DFT in our DFT code, at the one k-point (¼, ¼, ¼) and at the film's own fixed lattice. r²SCAN found the structures, with the middle of a smooth cutoff at 330 eV in the searches and then at 540 eV. HSE06, DD-PBE0 and HISS are single points at those structures, at 510 eV. DD-PBE0 has 1/ε∞ = 0.276 of exact exchange, by the film's calculated ε∞, and HISS is a double range-separated hybrid. An even number of electrons was relaxed without spin, and then tested for a lower magnetic state in r²SCAN, but not in the hybrids. \"HSE06, relaxed\" is no single point, but has each structure converged again in HSE06. At each charge DFT relaxed starting structures about the site. Where a first round of those gave a form of the wanted sort, with an even number of electrons, a learned potential proposed more. The lowest form of that sort was taken, which needn't be the lowest in the cell. Where hops were searched, it then settled, step by step, into any lower minimum that it reaches with its charge kept, either over less than 0.2 eV or, if that minimum is no hop away, by a way no higher than its lowest hop. The film wasn't annealed about it. At +1 it's the ion F⁻ at the chosen O's site, or within 2.5 Å of it. At −1, r²SCAN searched for a form that traps two further electrons on metals, of which one lies within 4.2 Å of that site or of the ion. Where there is none, or the level (+1/−1) lies over the conduction edge, it's a shallow donor as far as this search shows, and any such trap is at most metastable. Its starts had the ion at or beside its site, so that form and level are for an ion that has had no time to diffuse away. Parting into a neutral vacancy and a distant ion is often lower, and is estimated apart, where both were calculated. That adds the vacancy's formation energy to that of the added ion that is its cell's lowest in r²SCAN, with no interaction or barrier. Charge 0 wasn't searched, since all three traps of one electron that we tested gave it to the band in a larger cell. A formation energy has the Fermi level at the same method's conduction edge, counts F from ½F₂ and O from ½O₂ at rest, and has Kumagai and Oba's correction for a charge's images. A level (q/q′) is the Fermi level at which those charges' lowest forms tie. Unless they say otherwise, levels are counted from the same method's conduction edge in the perfect cell, with its atoms at rest, so a positive one is in the band. The valence edge is that cell's highest filled level, and a level under it means that the holes would rather be in the band. Two charges' forms may lie at different places, and what is calculated from both then includes the energy of that move. A site that has no such form, as one that traps nothing, has no value. Two sites that lead to one form count once. Each quantity is over the sites that have it in all the methods shown, if there are at least four, and a method that lacks over a fifth of its sites isn't shown. Any groups are by the metals about the defect's anion, or for a level or a filling about the O that was taken out.", "film's_making": "The film is modelled by 8 cubic, periodic and stoichiometric cells of 168 atoms, with no surface and no hydrogen of their own. A learned potential cooled each from a melt, at 10 K/ps from 1,900 to 700 K, at no pressure. r²SCAN relaxed the cells to zero pressure, though a cube keeps a shear stress of about 1 GPa, and aged them: it put a vacancy (neutral, and +2) or a proton at each O, or a hydride beside each metal atom, relaxed, undid that and relaxed again, and kept any form that was over 0.04 eV lower with no O–O or metal–metal bond. A wider search can still find lower ones. A sputtered or ALD film isn't made so, and its structure may differ.", "known_errors": {"levels": "At 30 sites of ten such defects in three compositions, r²SCAN's search was repeated with up to twice the starts and other random shakes. Of their 55 forms, 51 kept their energy within 0.05 eV. The other four differed by 0.3 to 0.5 eV (20 to 35% of r²SCAN's mean gap), two each way, so a search can miss a lower form. The two that fell were among the five traps beside F or Cl, so the level (+1/−1) may well be too high, there by 0.15 eV. In cells four times as large, relaxed again in r²SCAN at the lower cutoff and with no new search, 55 formation energies moved by 0.13 eV, and 39 levels by 0.12 (root mean squares; both about 9% of that gap). Those of charged added O, of two holes and of two trapped electrons moved by up to 0.5. At the same structures, 16 r²SCAN levels differed in VASP by 0.04 eV, and 47 formation energies by 0.08 (root mean squares; 3 and 6% of that gap). From each method's conduction edge, 27 two-electron levels of added O, and of N, F or Cl in an O's place, lay on average 0.60 eV higher in r²SCAN than in the RPA with G₀W₀'s edge, and 0.42 higher in HSE06 (20 and 14% of G₀W₀'s gap). DD-PBE0's and HISS's differed from the RPA's by 2 and 4% of it (root mean squares)."}, "lab_check": {"levels": "No energy or level of this defect in an amorphous film was compared with a measurement, so those and their trends with composition are unchecked. In crystals, the enthalpies of making ZnF₂ and GaF₃ from their metals' oxides and F₂, with O₂ given off, were compared with measured ones, at 298 K and with r²SCAN's harmonic modes. HSE06's were 2.5% off (0.05 eV for each F; a root mean square), within our bar of 0.2 eV, r²SCAN's and DD-PBE0's 3%, and HISS's 6%. In crystalline In₂O₃ and ZnO, r²SCAN's search found no form that traps further electrons. That agrees with measured films of In₂O₃ and (Mg,Zn)O, in which F is a shallow donor, though most of their F gives no carrier. HSE06's gap of amorphous InGaZnO₄ is 21% under measured ones, and DD-PBE0's and HISS's are 8 to 9% over."}, "density_g/cm³": 5.84, "sites": "32 in 8 cells, each an O that was chosen at random, apart from its cell's others", "of_which_are_in_a_lower_form_of_their_cell,_to_which_the_defect_led,_and_needn't_be_typical": 1, "of_which_had_their_hops_searched,_and_so_could_settle_lower": 32, "mean_gap_eV": {"r²SCAN": 1.37, "HSE06": 2.49, "DD-PBE0": 3.43, "HISS": 3.39, "HSE06, relaxed": 2.54}, "sites_with_a_form_from_r²SCAN's_search,_by_charge": {"+1": 32, "−1": 31}, "sites_with_no_trap_for_further_electrons_at_the_defect_in_r²SCAN,_which_alone_searched_them": 1, "sites_with_both_even_charges,_by_the_stablest_at_the_conduction_edge": {"r²SCAN": {"+1": 31}, "HSE06": {"+1": 30, "−1": 1}, "DD-PBE0": {"+1": 28, "−1": 3}, "HISS": {"+1": 28, "−1": 3}, "HSE06, relaxed": {"+1": 26, "−1": 2}}, "the level (+1/−1) from the conduction edge, in eV": {"sites": 28, "mean": {"r²SCAN": 1.0, "HSE06": 0.83, "DD-PBE0": 0.45, "HISS": 0.59, "HSE06, relaxed": 0.79}, "standard_deviation": {"r²SCAN": 0.35, "HSE06": 0.36, "DD-PBE0": 0.37, "HISS": 0.39, "HSE06, relaxed": 0.36}, "least": {"r²SCAN": 0.19, "HSE06": -0.02, "DD-PBE0": -0.42, "HISS": -0.34, "HSE06, relaxed": -0.06}, "most": {"r²SCAN": 1.6, "HSE06": 1.44, "DD-PBE0": 1.07, "HISS": 1.31, "HSE06, relaxed": 1.4}, "HSE06's_mean_by_the_metals": {"Ga2Zn": "0.71 at 4 sites", "In2GaZn": "0.69 at 3 sites", "In3Ga": "1.14 at 3 sites", "In3Zn": "0.70 at 4 sites", "InGa2Zn": "0.82 at 3 sites", "InGaZn": "0.93 at 5 sites"}, "note": "It leaves out the 1 at which r²SCAN found no trap. At 18 of the 28 the trap is shallow in r²SCAN, and a larger cell may not hold it."}, "the formation energy at charge +1, in eV": {"sites": 30, "mean": {"r²SCAN": -1.09, "HSE06": -0.87, "DD-PBE0": -0.48, "HISS": -0.53, "HSE06, relaxed": -0.83}, "standard_deviation": {"r²SCAN": 0.33, "HSE06": 0.33, "DD-PBE0": 0.33, "HISS": 0.35, "HSE06, relaxed": 0.33}, "least": {"r²SCAN": -1.84, "HSE06": -1.68, "DD-PBE0": -1.32, "HISS": -1.47, "HSE06, relaxed": -1.65}, "most": {"r²SCAN": -0.48, "HSE06": -0.25, "DD-PBE0": 0.15, "HISS": 0.15, "HSE06, relaxed": -0.22}, "HSE06's_mean_by_the_metals": {"GaZn": "-0.83 at 4 sites", "In2Ga": "-0.89 at 3 sites", "In3Zn": "-0.51 at 3 sites", "InGaZn": "-0.89 at 11 sites"}, "note": "At 1 of the 32 sites r²SCAN found no trap for further electrons at the defect."}, "the formation energy at charge −1, in eV": {"sites": 30, "mean": {"r²SCAN": 0.86, "HSE06": 0.74, "DD-PBE0": 0.36, "HISS": 0.58, "HSE06, relaxed": 0.7}, "standard_deviation": {"r²SCAN": 0.66, "HSE06": 0.71, "DD-PBE0": 0.72, "HISS": 0.78, "HSE06, relaxed": 0.7}, "least": {"r²SCAN": -0.86, "HSE06": -1.06, "DD-PBE0": -1.47, "HISS": -1.42, "HSE06, relaxed": -1.1}, "most": {"r²SCAN": 1.94, "HSE06": 1.87, "DD-PBE0": 1.53, "HISS": 1.97, "HSE06, relaxed": 1.83}, "HSE06's_mean_by_the_metals": {"In3Ga": "1.43 at 3 sites", "InGa": "0.45 at 5 sites", "InGaZn": "0.93 at 7 sites"}, "note": "At 1 of the 32 sites r²SCAN found no trap for further electrons at the defect. At 19 of the 30 the trap is shallow in r²SCAN, and a larger cell may not hold it."}, "the Fermi level at which the ion at charge +1 would take two electrons and part into a neutral vacancy and a distant ion, from the conduction edge, in eV": {"sites": 29, "mean": {"r²SCAN": 0.77, "HSE06": 0.57, "DD-PBE0": 0.18, "HISS": 0.27, "HSE06, relaxed": 0.53}, "standard_deviation": {"r²SCAN": 0.21, "HSE06": 0.23, "DD-PBE0": 0.23, "HISS": 0.25, "HSE06, relaxed": 0.23}, "least": {"r²SCAN": 0.24, "HSE06": 0.01, "DD-PBE0": -0.38, "HISS": -0.27, "HSE06, relaxed": -0.02}, "most": {"r²SCAN": 1.2, "HSE06": 1.03, "DD-PBE0": 0.65, "HISS": 0.8, "HSE06, relaxed": 0.99}, "HSE06's_mean_by_the_metals": {"Ga2Zn": "0.52 at 4 sites", "In2GaZn": "0.58 at 3 sites", "In3Ga": "0.70 at 3 sites", "In3Zn": "0.30 at 4 sites", "InGaZn": "0.61 at 6 sites"}, "note": "At 4 of the 29 the vacancy is shallow in r²SCAN."}, "the energy of filling the same site's vacancy from ½F₂, from charge 0 to +1, with electrons at the conduction edge, in eV": {"sites": 29, "mean": {"r²SCAN": -4.9, "HSE06": -4.5, "DD-PBE0": -4.18, "HISS": -4.61, "HSE06, relaxed": -4.46}, "standard_deviation": {"r²SCAN": 0.37, "HSE06": 0.39, "DD-PBE0": 0.39, "HISS": 0.41, "HSE06, relaxed": 0.38}, "least": {"r²SCAN": -5.52, "HSE06": -5.12, "DD-PBE0": -4.81, "HISS": -5.25, "HSE06, relaxed": -5.07}, "most": {"r²SCAN": -4.0, "HSE06": -3.48, "DD-PBE0": -3.14, "HISS": -3.53, "HSE06, relaxed": -3.44}, "HSE06's_mean_by_the_metals": {"Ga2Zn": "-4.52 at 4 sites", "In2GaZn": "-4.57 at 3 sites", "In3Ga": "-4.68 at 3 sites", "In3Zn": "-3.94 at 4 sites", "InGaZn": "-4.64 at 6 sites"}}, "the energy of filling the same site's vacancy from ½F₂, from charge +2 to +1, with electrons at the conduction edge, in eV": {"sites": 28, "mean": {"r²SCAN": -4.56, "HSE06": -4.58, "DD-PBE0": -5.04, "HISS": -5.32, "HSE06, relaxed": -4.6}, "standard_deviation": {"r²SCAN": 0.4, "HSE06": 0.41, "DD-PBE0": 0.41, "HISS": 0.44, "HSE06, relaxed": 0.4}, "least": {"r²SCAN": -5.32, "HSE06": -5.31, "DD-PBE0": -5.79, "HISS": -6.09, "HSE06, relaxed": -5.32}, "most": {"r²SCAN": -3.84, "HSE06": -3.94, "DD-PBE0": -4.41, "HISS": -4.58, "HSE06, relaxed": -3.97}, "HSE06's_mean_by_the_metals": {"Ga2Zn": "-4.32 at 4 sites", "In2GaZn": "-4.75 at 3 sites", "In3Ga": "-4.61 at 3 sites", "In3Zn": "-4.88 at 4 sites", "InGaZn": "-4.61 at 6 sites"}}}